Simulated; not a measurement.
{"formula": "PtTi6N4", "space_group": "Cmcm", "property": "electric field gradients and quadrupole couplings", "method": {"name": "r²SCAN", "program": "dft", "known_error": "In our tests on 74 crystals, 83 quadrupole couplings of various elements lay typically 10% from the measured ones, and within 25% four times in five, though small ones can be far off."}, "notes": ["The gradients are for atoms at rest. Vzz is the tensor's principal value of largest size. A coupling is the size of eQVzz/h, for the isotope's tabulated quadrupole moment Q (Stone, IAEA, INDC(NDS)-0833, 2021). A site's number counts its element's sites in the structure's order.", "Spin–orbit coupling is left out, which can move the gradients at and beside Pt. In our tests it moved some heavy elements' by next to nothing, and Bi's in Bi₂Se₃ by over half."], "caution": "Some of these results are doubtful; see the notes after them.", "values": {"sites": {"Pt": {"Vzz_1e21_V_per_m2": null}, "Ti1": {"Vzz_1e21_V_per_m2": -2.88, "asymmetry": 0.19, "isotope": "49Ti", "quadrupole_coupling_size_MHz": 17.2, "highest_NQR_line_MHz": 3.67}, "Ti2": {"Vzz_1e21_V_per_m2": 1.19, "asymmetry": 0.29, "isotope": "49Ti", "quadrupole_coupling_size_MHz": 7.12, "highest_NQR_line_MHz": 1.51}, "Ti3": {"Vzz_1e21_V_per_m2": -0.79, "asymmetry": 0.34, "isotope": "49Ti", "quadrupole_coupling_size_MHz": 4.74, "highest_NQR_line_MHz": 1.0}, "Ti4": {"Vzz_1e21_V_per_m2": -0.76, "asymmetry": 0.71, "isotope": "49Ti", "quadrupole_coupling_size_MHz": 4.54, "highest_NQR_line_MHz": 0.921}, "N1": {"Vzz_1e21_V_per_m2": -0.22, "asymmetry": 0.66, "Vzz_axis": "at 48° to its shortest bond (to Ti)", "isotope": "14N", "quadrupole_coupling_size_MHz": 0.111, "highest_NQR_line_MHz": 0.101}, "N2": {"Vzz_1e21_V_per_m2": -1.15, "asymmetry": 0.02, "Vzz_axis": "towards a neighbouring Ti", "isotope": "14N", "quadrupole_coupling_size_MHz": 0.568, "highest_NQR_line_MHz": 0.428}}}, "structure": {"cell": {"a": 3.044, "b": 10.289, "c": 16.014}, "sites": [["Pt", "4c", 0, 0.1637, 0.25], ["Ti", "4a", 0, 0, 0], ["Ti", "4c", 0, 0.8605, 0.25], ["Ti", "8f", 0, 0.2784, 0.0778], ["Ti", "8f", 0, 0.4639, 0.6467], ["N", "8f", 0, 0.0935, 0.6201], ["N", "8f", 0, 0.3626, 0.5391]], "relaxed_in": "r²SCAN", "starting_structure": "a calculated one from the Alexandria database"}, "ground_state": {"method": "r²SCAN", "program": "dft", "energy_above_hull_meV_per_atom": 23, "magnetic_order": "none"}, "notes_on_the_results": {"notes": ["In 10²¹ V/m², Vzz comes out as +25.8 (asymmetry 0.53) at Pt. That isn't given as a value, since it's what is left of large parts that cancel, on which our codes have disagreed.", "By Löwdin's projections, N1's p orbital along the axis of Vzz holds 1.43 electrons, and the two across it 1.43 each on average; N2's p orbital along the axis of Vzz holds 1.43 electrons, and the two across it 1.43 each on average. These counts move charge from anions to cations, so they compare only between sites with like neighbours, and to about 0.03 electron. In our tests an imbalance of under 0.2 electron followed the gradient poorly.", "At Ti1, Ti2, Ti3 and Ti4, a coarser mesh of k-points may change the gradient by up to a quarter, or by 0.04 × 10²¹ V/m² where it is small."]}, "run_times": {"this_property": ["r²SCAN single point with electric field gradients, 2 runs (22 atoms): 25 s (441 k-points) and 38 s (768 k-points) on 16 vCPUs (AMD EPYC).", "r²SCAN single point (22 atoms, 441 k-points): 26 s on 16 vCPUs (AMD EPYC).", "Together these used 24 vCPU-minutes."]}}